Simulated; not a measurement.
{"formula": "C14H19NO3", "space_group": "P2_1", "property": "refractive index and optical absorption", "method": {"name": "r²SCAN+rVV10 by independent particles, moved to HSE06's gap, without excitons, local fields, phonons or spin–orbit coupling", "program": "dft", "known_error": "In our tests on three crystals of molecules or rare-gas atoms the refractive index was 6 to 9% too high, partly because their relaxed cells are denser than the measured ones."}, "notes": ["Local fields, which are strong in a molecule or a molecular ion, would lower the index most along its bonds, and can halve the birefringence, though they hardly changed a carbonate's.", "The onsets rest on HSE06's gap, which is too narrow in such crystals, and leave out excitons, which lower a real edge and so take back much of that error, or reverse it. In our two tests, that gap lay 0.3 and 0.4 eV above the measured edge of absorption.", "The remaining notes are on the crystal's structure and ground state.", "In a crystal of molecules, the gap in r²SCAN+rVV10 was typically 35 to 45% narrower than by G₀W₀ in our tests."], "structure": {"cell": {"a": 6.027, "b": 8.208, "c": 13.194, "beta": 104.09}, "sites": [["C", "2a", 0.0213, -0.0052, 0.2092], ["C", "2a", 0.0219, 0.6058, 0.0764], ["C", "2a", 0.0684, 0.0833, 0.0303], ["C", "2a", 0.0689, 0.5256, 0.9067], ["C", "2a", 0.0855, 0.7825, 0.7405], ["C", "2a", 0.1632, 0.5561, 0.6481], ["C", "2a", 0.2021, 0.0035, 0.6278], ["C", "2a", 0.2478, 0.7002, 0.5986], ["C", "2a", 0.2566, 0.8377, 0.6778], ["C", "2a", 0.2513, 0.5737, 0.1206], ["C", "2a", 0.2801, 0, 0.2491], ["C", "2a", 0.2989, 0.4922, 0.952], ["C", "2a", 0.3728, 0.0509, 0.5644], ["C", "2a", 0.3906, 0.5172, 0.0579], ["H", "2a", 0.0359, 0.3734, 0.7746], ["H", "2a", 0.0876, 0.1468, 0.8746], ["H", "2a", 0.0312, 0.9977, 0.574], ["H", "2a", 0.0867, 0.3296, 0.2943], ["H", "2a", 0.1334, 0.8184, 0.8225], ["H", "2a", 0.1213, 0.7263, 0.5255], ["H", "2a", 0.1737, 0.2251, 0.6797], ["H", "2a", 0.2472, 0.1109, 0.0633], ["H", "2a", 0.2764, 0.2797, 0.5384], ["H", "2a", 0.3266, 0.973, 0.3325], ["H", "2a", 0.3491, 0.1195, 0.2373], ["H", "2a", 0.3231, 0.5926, 0.2034], ["H", "2a", 0.3592, 0.909, 0.2088], ["H", "2a", 0.4059, 0.4444, 0.9035], ["H", "2a", 0.4104, 0.675, 0.5796], ["H", "2a", 0.3944, 0.9492, 0.5141], ["H", "2a", 0.4273, 0.8428, 0.7312], ["H", "2a", 0.4303, 0.9924, 0.9077], ["H", "2a", 0.4597, 0.5744, 0.3815], ["O", "2a", 0.1596, 0.4127, 0.6172], ["O", "2a", 0.2027, 0.1161, 0.7099], ["O", "2a", 0.3007, 0.1857, 0.4971], ["N", "2a", 0.0886, 0.6052, 0.7308]], "relaxed_in": "r²SCAN+rVV10", "starting_structure": "a measured one from the Crystallography Open Database"}, "values": {"refractive_index_at_long_wavelengths": 1.66, "electronic_permittivity": 2.75, "refractive_index_at_589_nm": 1.68, "refractive_index_at_589_nm_by_polarisation": {"along b": 1.61, "nearly perpendicular to the bc plane": 1.68, "at 7° from c": 1.75}, "birefringence_at_long_wavelengths": 0.123, "birefringence_at_589_nm": 0.141, "abbe_number": 36, "onset_of_direct_absorption_at_1_per_μm_eV": 5.62, "onset_above_band_gap_eV": 0.02, "onset_of_direct_absorption_at_10_per_μm_eV": 5.62, "direct_absorption_at_589_nm_per_μm": 0, "efficiency_of_an_ideal_solar_cell_0.5_μm_thick_by_direct_absorption_percent": 0.0}, "ground_state": {"method": "r²SCAN+rVV10", "program": "dft", "energy_above_hull_meV_per_atom": 141, "magnetic_order": "none"}, "notes_on_the_results": {"notes": ["Every transition is moved up by 0.84 eV, which makes the least direct gap 5.62 eV, as in HSE06. The band gap in HSE06 is 5.60 eV, and without phonons nothing is absorbed between the two.", "The transition across r²SCAN+rVV10's least direct gap, at Γ, is weak: its Kane energy 2|p|²/m is 0.86 eV, as a mean over polarisations. The first transition at that point whose mean Kane energy is 1 eV or more lies 0.29 eV higher. But absorption is strong just above that gap, so the transition across the least direct gap doesn't describe the edge.", "Up to 13 eV, the mean ε₂, smoothed by 0.1 eV, has a peak of 5.5 at 6.0 eV."]}, "run_times": {"this_property": ["HSE06 single point with band energies (74 atoms, 12 k-points, bands at 7 k-points): 56 s on 16 vCPUs (Intel Xeon).", "r²SCAN+rVV10 single point with independent-particle optics (74 atoms, 30 k-points, 262 bands, k·p interpolation between the k-points): 37 s on 16 vCPUs (AMD EPYC).", "r²SCAN+rVV10 single point with independent-particle optics (74 atoms, 30 k-points, 1 k-point for the optics, 114 empty bands): 44 s on 16 vCPUs (Intel Xeon).", "Together these used 37 vCPU-minutes."]}}